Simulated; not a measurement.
{"formula": "Hf2Mn2Ga", "space_group": "P4/mbm", "property": "relaxed structure and formation energy", "method": {"name": "r²SCAN", "program": "dft", "known_error": "On magnetic metals in our tests, it missed measured formation enthalpies by 0.08 eV per atom and volumes by 2% on average. Its competing phases and elements may have used any of our builds. Put on one zero, their energies agreed within 0.13 meV per atom in nine of ten, but about one magnetic run in fifty ended in another state."}, "notes": ["The values with spin–orbit coupling rest on a further run, with no atom moved and the spins started along c. All the others leave it out.", "The hull is built from a list of measured and predicted phases of these elements, in the same method. Most of those were relaxed by a learned potential and then loosely by DFT, which in a few left the potential's cell as it was.", "In our tests the cohesive energies of 22 transition metals missed by 0.4 eV per atom on average, and a compound carries its elements' errors in proportion.", "The states at the Fermi level are averaged over about 0.1 eV.", "The formation energy is relative to hcp Hf, antiferromagnetic δ-Mn (lower in r²SCAN than its usual form) and α-Ga.", "Our list of phases has no other structure of this formula, so none was compared.", "r²SCAN can give a metal moments that are too large, or that the real one lacks, and can choose the wrong order.", "r²SCAN's large moments on Mn made several metals' volumes over 5% too large in our tests."], "structure": {"cell": {"a": 6.827, "c": 3.689}, "sites": [["Hf", "4g", 0.17, 0.67, 0], ["Mn", "4h", 0.3697, 0.8697, 0.5], ["Ga", "2b", 0, 0, 0.5]], "relaxed_in": "r²SCAN", "before_relaxation": {"source": "a guess, made by putting other elements into a known structure and scaling its cell", "space_group": "P4/mbm", "cell": {"a": 7.102, "c": 3.244}, "sites": [["Hf", "4g", 0.1642, 0.6642, 0], ["Mn", "4h", 0.3738, 0.8738, 0.5], ["Ga", "2b", 0, 0, 0.5]]}}, "values": {"formation_energy_eV_per_atom": -0.173, "energy_above_hull_meV_per_atom": 184, "cohesive_energy_eV_per_atom": 4.58, "band_gap_eV": 0.0, "states_at_fermi_level_per_eV_per_atom": 0.61, "unenhanced_sommerfeld_coefficient_mJ_per_K2_per_mol_of_atoms": 1.44, "density_g_per_cm3": 10.36, "volume_Å3_per_atom": 17.19, "magnetic_order": "ferromagnetic", "kind_of_order_is_decided_in_this_method": true, "net_moment_μB_per_formula_unit": 5.23, "formation_energy_with_spin_orbit_eV_per_atom": -0.176, "band_gap_with_spin_orbit_eV": 0.0, "states_at_fermi_level_with_spin_orbit_per_eV_per_atom": 0.61, "dimensions_of_bonding": 3, "is_polar": false, "nearest_neighbours_Å": {"Mn–Mn": 2.52, "Hf–Mn": 2.67, "Mn–Ga": 2.68}, "neighbours": {"Hf": "6 Mn (2 at 2.67 and 4 at 2.77 Å), 4 Ga at 3.13 Å and 7 Hf (1 at 3.28, 4 at 3.58 and 2 at 3.69 Å)", "Mn": "1 Mn at 2.52 Å, 6 Hf (2 at 2.67 and 4 at 2.77 Å) and 2 Ga at 2.68 Å", "Ga": "4 Mn at 2.68 Å and 8 Hf at 3.13 Å [distorted cuboctahedron]"}, "shortest_distances_of_other_pairs_Å": {"Ga–Ga": 3.69}, "lowest_mixture_of_other_formulas": [{"formula": "HfMn2", "space_group": "P6_3/mmc", "share_of_atoms": 0.6, "formation_energy_eV_per_atom": -0.192, "structure_is_from": "the Materials Project"}, {"formula": "HfGa", "space_group": "I4_1/amd", "share_of_atoms": 0.4, "formation_energy_eV_per_atom": -0.604, "structure_is_by_analogy": true}], "energy_above_that_mixture_meV_per_atom": 184}, "notes_on_the_results": {"notes": ["DFT reaches this structure both by itself and after a learned potential has taken the relaxation's first steps. No distortion of lower symmetry was looked for, except any that an order of spins or orbitals brings, so the crystal may be unstable against one.", "The HfGa in the mixture lies 29 meV per atom below a measured form, which is in space group Pbcm (COD 1522450)."]}, "run_times": {"relaxation_and_ground_state": ["The learned potential PET-OMat, first guess at the structure, which DFT may not use (10 atoms): 15 s on 4 vCPUs (AMD EPYC).", "r²SCAN single point, 15 runs (spin-polarised): from 16 s (10 atoms, 54 k-points) to 68 s (20 atoms, 96 k-points, light settings) on 4 vCPUs (Intel Xeon), summing to 11 min.", "r²SCAN single point, 8 runs (spin-polarised): from 12 s (20 atoms, 90 k-points, light settings) to 98 s (20 atoms, 240 k-points) on 16 vCPUs, summing to 4.7 min.", "r²SCAN relaxation, 6 runs (spin-polarised): from 7 s (10 atoms, 216 k-points, 2 steps) to 65 s (20 atoms, 108 k-points, 11 steps) on 16 vCPUs, summing to 3.5 min.", "r²SCAN relaxation, 2 runs (10 atoms, spin-polarised): 55 s (80 k-points, 4 steps) and 93 s (90 k-points, 7 steps) on 4 vCPUs (Intel Xeon).", "r²SCAN single point with band energies (10 atoms, 504 k-points, bands at 148 k-points, spin-polarised): 15 s on 16 vCPUs (AMD EPYC).", "r²SCAN single point with density of states (10 atoms, 108 k-points, 864-point k-mesh for the density of states, spin-polarised): 12 s on 16 vCPUs (AMD EPYC).", "r²SCAN+SOC single point with density of states (10 atoms, 108 k-points, 864-point k-mesh for the density of states): 23 s on 16 vCPUs (AMD EPYC).", "Together these used 3.3 vCPU-hours."]}}